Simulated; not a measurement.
{"series": "Knocking atoms off Si(110), with one H on each top Si atom, along the normal", "what_changes": "the kicked atoms", "about": "These values are gathered from the members' own records, and the series may have further members that aren't given here. A pair of members is compared in the methods that have both. The methods disagree on it if two put it in opposite orders, each by more than any stated margin, and it's otherwise too close to tell if one is within that margin. Signs are counted likewise. A percentage is null where the mean size is within the margin. Agreement between methods doesn't show that they're right.", "quantities": [{"quantity": "the least kick that takes it off, in eV", "methods_and_checks": ["Molecular dynamics in r²SCAN in VASP, on few k-points, with each threshold found to within 3%. Where surfaces are compared, each has one site, chosen for its few bonds to the host, and beside a foreign atom if any is. It needn't be the easiest site. A group's atoms all get the same velocity, and the threshold for a recoil of just one of them could be quite different. A sample was searched again in other functionals. Three thresholds in r²SCAN were checked against electron-beam damage. A threshold's largest part is the energy to free an atom, which was checked by 24 elements' cohesive energies, without zero-point or spin–orbit terms. In r²SCAN those are a mean of 0.36 eV (6%) off, and the differences between elements 0.51 eV (25%), of which 94% have the right sign. The three thresholds meet the marks that were set beforehand, but those differences miss theirs, of 20%, so a comparison between elemental solids is rough."], "members": [{"member": "H from atom 72, with 1 bond to Si", "r²SCAN": 3.69}, {"member": "SiH from atom 48, with 3 bonds to Si", "r²SCAN": 10.3}]}, {"quantity": "the frozen removal energy, in eV", "methods_and_checks": ["In VASP, on few k-points. The energy to take the kicked atoms far away with every atom frozen, theirs and the slab's, as single points on the r²SCAN structure. The slab and the free atoms are each neutral, and each the lowest that a few starting spins led to. The other methods start from r²SCAN's electronic states, and only rVV10 has long-range dispersion. Nothing relaxes, so it's more than a desorption energy. It can't be measured."], "members": [{"member": "H from atom 72, with 1 bond to Si", "r²SCAN": 3.49, "r²SCAN+rVV10": 3.5, "PBEsol": 3.49, "RPBE": 3.33, "HSE06": 3.48}, {"member": "SiH from atom 48, with 3 bonds to Si", "r²SCAN": 7.3, "r²SCAN+rVV10": 7.47, "PBEsol": 7.33, "RPBE": 6.56, "HSE06": 7.37}], "agreement": {"margin": 0.1, "all methods": {"on_each_member's_sign": {"agree": 2, "disagree": 0}, "on_each_pair's_order": {"agree": 1, "disagree": 0}}, "r²SCAN+rVV10 against r²SCAN": {"on_each_member's_sign": {"agree": 2, "disagree": 0}, "on_each_pair's_order": {"agree": 1, "disagree": 0}, "mean_difference": 0.09, "mean_absolute_difference_as_percent_of_the_mean_size": 1.7, "mean_absolute_difference_in_changes_between_members_as_percent_of_their_mean_size": 4.2}, "PBEsol against r²SCAN": {"on_each_member's_sign": {"agree": 2, "disagree": 0}, "on_each_pair's_order": {"agree": 1, "disagree": 0}, "mean_difference": 0.015, "mean_absolute_difference_as_percent_of_the_mean_size": 0.3, "mean_absolute_difference_in_changes_between_members_as_percent_of_their_mean_size": 0.8}, "RPBE against r²SCAN": {"on_each_member's_sign": {"agree": 2, "disagree": 0}, "on_each_pair's_order": {"agree": 1, "disagree": 0}, "mean_difference": -0.45, "mean_absolute_difference_as_percent_of_the_mean_size": 8.3, "mean_absolute_difference_in_changes_between_members_as_percent_of_their_mean_size": 15.2}, "HSE06 against r²SCAN": {"on_each_member's_sign": {"agree": 2, "disagree": 0}, "on_each_pair's_order": {"agree": 1, "disagree": 0}, "mean_difference": 0.03, "mean_absolute_difference_as_percent_of_the_mean_size": 0.7, "mean_absolute_difference_in_changes_between_members_as_percent_of_their_mean_size": 2.1}}}]}